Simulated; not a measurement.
{"formula": "Tl", "space_group": "P6_3/mmc", "property": "sound speeds, the Debye temperature, and rough estimates of the thermal conductivity", "method": {"name": "Christoffel's equation for sound, starting from the crystal as relaxed in vdW-DF-cx", "program": "VASP 6.6.1", "run_in": "vdW-DF-cx", "by_quantity": ["Debye temperature, longitudinal speed of sound, transverse speed of sound: vdW-DF-cx, from the elastic constants"], "in_general": "The elastic constants, from strained cells in the ground state's own method, give the speeds and the Debye temperature. Cahill's model gives the conductivity of a glass, and Slack's formula a rough one for the crystal, with no scattering calculated and the anharmonicity guessed from Poisson's ratio. In our test on 51 measured crystals, with r²SCAN's elastic constants, Slack's was typically off by a factor of 2.6, either way. The ground state's own program gives the stresses. Our own scripts fit the elastic constants to them, and apply the published formulas."}, "structure": {"cell": {"a": 3.473, "c": 5.513}, "sites": [["Tl", "2c", "1/3", "2/3", 0.25]], "relaxed_in": "vdW-DF-cx", "starting_structure": "a measured one from the Crystallography Open Database"}, "values": {"longitudinal_sound_speed_of_a_polycrystal_in_km/s": 1.97, "shear_sound_speed_of_a_polycrystal_in_km/s": 0.78, "Debye_mean_of_the_sound_speeds_in_km/s": 0.85, "highest_sound_speed_in_any_direction_in_km/s": 2.27, "lowest_sound_speed_in_any_direction_in_km/s": 0.58, "acoustic_impedance_of_a_polycrystal_in_MRayl": 23.2, "Debye_temperature_from_the_elastic_constants_in_K": 83, "least_lattice_thermal_conductivity_at_300_K_by_Cahill's_model_in_W/(m_K)": 0.21, "lattice_thermal_conductivity_at_300_K_by_Slack's_formula_in_W/(m_K)": null}, "notes_on_the_results": {"notes": ["Sound, from the elastic constants by VASP's vdW-DF-cx: in a polycrystal 1.97 km/s lengthwise and 0.78 in shear, from a bulk modulus of 36.1 GPa, a shear modulus of 7.1 GPa and a density of 11.78 g/cm³. Its acoustic impedance is 23.2 MRayl.", "The three waves' speeds in km/s are 1.90, 0.86 and 0.58 along a; 2.27, 0.86 and 0.86 along c. Over all directions they range from 0.58 to 2.27.", "Debye temperature: 83 K, from a mean speed of 0.85 km/s, which is over the single crystal's directions and weights the slowest waves most.", "Cahill's model gives 0.21 W/(m K) at 300 K for the conductivity that its lattice would have as a glass, which is roughly the least that it could have.", "In vdW-DF-cx it is a metal, whose electrons carry and scatter heat, so Slack's estimate is left out."]}, "run_times": {"this_calculation": ["The learned potential PET-OMat, finite-difference Hessian to precondition DFT's relaxation, 4 runs (2 atoms): 1 to 13 s each on 4 vCPUs (AMD EPYC), summing to 27 s.", "VASP, vdW-DF-cx relaxation in a fixed cell for the elastic constants, 4 runs (2 atoms, 8,640 k-points): from 69 s (1 step) to 9.8 min (3 steps) on 16 vCPUs, summing to 22 min.", "Together these used 5.8 vCPU-hours."]}}